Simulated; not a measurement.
{"formula": "Sc4ZrPd", "space_group": "P4/mmm", "property": "electric field gradients and quadrupole couplings", "method": {"name": "r²SCAN", "program": "our DFT code", "known_error": "In our tests on 74 crystals, none a known magnet or with a U, 83 quadrupole couplings lay typically 10% from the measured ones, but small ones can be far off, and in four salts with nearly degenerate d orbitals Fe's Mössbauer splittings were mostly 1.6 to 3 times too large."}, "notes": ["The gradients are for atoms at rest. Vzz is the tensor's principal value of largest size. A coupling is the size of eQVzz/h, for the isotope's tabulated quadrupole moment Q (Stone, IAEA, INDC(NDS)-0833, 2021). A site's number counts its element's sites in the structure's order.", "The gradient at Pd is what is left of large parts that cancel. In our repeats of gradients over 0.3 × 10²¹ V/m² that passed our other checks, our DFT code's and VASP's sizes differed by over a quarter at 3 of 36 sites of Pd and 12 of 55 of Pt.", "The gradients are those of the magnetic state, whose order, uneven filling of the orbitals or slight distortion can give a site a gradient or an asymmetry that the structure's symmetry forbids. Where it makes a site's atoms differ, the largest is given. An NQR line leaves out the hyperfine field of that order, which would split it.", "The remaining notes are on the crystal's structure and ground state.", "r²SCAN can give a metal moments that are too large, or that the real one lacks, and can choose the wrong order."], "caution": "Some of these results are doubtful; see the notes after them.", "values": {"sites": {"Sc1": {"Vzz_1e21_V_per_m2": 1.52, "asymmetry": 0.0, "Vzz_axis": "along c (towards a neighbouring Sc)", "isotope": "45Sc", "quadrupole_coupling_size_MHz": 8.1, "highest_NQR_line_MHz": 1.74}, "Sc2": {"Vzz_1e21_V_per_m2": 1.21, "asymmetry": 0.0, "Vzz_axis": "along c", "isotope": "45Sc", "quadrupole_coupling_size_MHz": 6.43, "highest_NQR_line_MHz": 1.38}, "Zr": {"Vzz_1e21_V_per_m2": 3.74, "asymmetry": 0.0, "isotope": "91Zr", "quadrupole_coupling_size_MHz": 15.9, "highest_NQR_line_MHz": 4.77}, "Pd": {"Vzz_1e21_V_per_m2": -3.96, "asymmetry": 0.0, "isotope": "105Pd", "quadrupole_coupling_size_MHz": 63.1, "highest_NQR_line_MHz": 18.9}}}, "structure": {"cell": {"a": 3.341, "c": 11.91}, "sites": [["Sc", "2g", 0, 0, 0.3669], ["Sc", "2h", 0.5, 0.5, 0.1793], ["Zr", "1a", 0, 0, 0], ["Pd", "1d", 0.5, 0.5, 0.5]], "relaxed_in": "r²SCAN", "starting_structure": "a calculated one from the Alexandria database"}, "ground_state": {"method": "r²SCAN", "program": "our DFT code", "energy_above_hull_meV_per_atom": 78, "magnetic_order": "antiferromagnetic", "kind_of_order_is_decided_in_this_method": false}, "notes_on_the_results": {"notes": ["At Zr and Pd, a coarser mesh of k-points may change the gradient by up to a quarter, or by 0.04 × 10²¹ V/m² where it is small.", "The remaining notes are on the crystal's structure and ground state.", "The magnetic order is undecided, since the lowest states are too close to rank with confidence."]}, "run_times": {"this_property": ["Our DFT code, r²SCAN single point with electric field gradients, 2 runs (6 atoms, spin-polarised): 61 s (1,452 k-points) and 84 s (2,890 k-points) on 16 vCPUs (AMD EPYC)."]}}